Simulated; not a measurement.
{"formula": "GeP", "space_group": "I4mm", "property": "plasma frequency and Fermi velocity", "method": {"name": "r²SCAN", "program": "The DFT code and BoltzTraP2 26.3.1", "known_error": "In our tests on 28 metals, its plasma frequencies missed the measured ones by 13% in the median and were mostly too high, most of all in the magnets Fe and FeSn, at 1.7 and 2.6 times the measured."}, "notes": ["BoltzTraP2 interpolated the bands from 550 irreducible k-points. The sums over the Fermi surface are at 300 K, without spin–orbit coupling. The plasma frequency is Drude's, unscreened. All electrons are taken to have one mean free path λ, which isn't calculated. Correlations that make electrons heavier are left out.", "The remaining notes are on the crystal's structure and ground state.", "A real form can lie above another if it is made at high pressure or temperature. DFT can also misrank two forms, as r²SCAN puts rutile above anatase, and hcp Co above bcc."], "values": {"plasma_frequency_eV": 8.21, "rms_fermi_velocity_1e5_m_per_s": 15.1, "resistivity_times_mean_free_path_1e-16_ohm_m2": 11.2, "lowest_plasma_frequency_eV": 3.11, "highest_plasma_frequency_eV": 9.81, "resistivity_times_mean_free_path_along_best_axis_1e-16_ohm_m2": 7.94, "resistivity_times_mean_free_path_along_worst_axis_1e-16_ohm_m2": 64.7}, "structure": {"cell": {"a": 3.538, "c": 5.714}, "sites": [["Ge", "2a", 0, 0, 0], ["P", "2a", 0, 0, 0.4169]], "relaxed_in": "r²SCAN", "starting_structure": "a calculated one from the Materials Project"}, "ground_state": {"method": "r²SCAN", "program": "dft", "energy_above_hull_meV_per_atom": 102, "magnetic_order": "none"}, "notes_on_the_results": {"notes": ["The plasma frequency is 9.81 eV in the ab plane and 3.11 along c, with a root mean square of 8.21.", "The resistivity times λ is 7.94 × 10⁻¹⁶ Ω m² in the ab plane and 64.7 along c, with a harmonic mean of 11.2.", "The remaining notes are on the crystal's structure and ground state.", "The crystal lies 102 meV per atom above another structure of this formula, a measured one (COD 1562070) in space group C2/m, whose strongest bonds, judged by their lengths, form layers."]}, "run_times": {"this_property": ["r²SCAN single point with band energies, 3 runs (2 atoms, 11×11×11 k-mesh): from 7 s (bands at 183 k-points) to 8 s (bands at 320 k-points) on 4 vCPUs (AMD EPYC), summing to 23 s.", "BoltzTraP2, band interpolation and Boltzmann transport, 2 runs (2 atoms, 2 bands): 5 s (183 irreducible k-points) and 6 s (550 irreducible k-points) on 4 vCPUs (AMD EPYC).", "Together these used 2.3 vCPU-minutes."]}}